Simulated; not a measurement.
{"formula": "GaS", "space_group": "P6_3/mmc", "property": "sound speeds, the Debye temperature, and rough estimates of the thermal conductivity", "method": {"name": "Christoffel's equation for sound, starting from the crystal as relaxed in vdW-DF2", "program": "VASP 6.6.1", "run_in": "vdW-DF2", "by_quantity": ["Debye temperature, longitudinal speed of sound, transverse speed of sound: vdW-DF2, from the elastic constants"], "in_general": "The elastic constants, from strained cells in the ground state's own method, give the speeds and the Debye temperature. Cahill's model gives the conductivity of a glass, and Slack's formula a rough one for the crystal, with no scattering calculated and the anharmonicity guessed from Poisson's ratio. In our test on 51 measured crystals, with r²SCAN's elastic constants, Slack's was typically off by a factor of 2.6, either way. The ground state's own program gives the stresses. Our own scripts fit the elastic constants to them, and apply the published formulas."}, "values": {"longitudinal_sound_speed_of_a_polycrystal_in_km/s": 3.68, "shear_sound_speed_of_a_polycrystal_in_km/s": 2.03, "Debye_mean_of_the_sound_speeds_in_km/s": 1.96, "highest_sound_speed_in_any_direction_in_km/s": 5.05, "lowest_sound_speed_in_any_direction_in_km/s": 1.12, "acoustic_impedance_of_a_polycrystal_in_MRayl": 12.7, "Debye_temperature_from_the_elastic_constants_in_K": 201, "least_lattice_thermal_conductivity_at_300_K_by_Cahill's_model_in_W/(m_K)": 0.49, "lattice_thermal_conductivity_at_300_K_by_Slack's_formula_in_W/(m_K)": 1.1}, "structure": {"cell": {"a": 3.75, "c": 16.019}, "sites": [["Ga", "4f", "1/3", "2/3", 0.171], ["S", "4f", "1/3", "2/3", 0.6035]], "relaxed_in": "vdW-DF2", "starting_structure": "a measured one from the Crystallography Open Database"}, "notes_on_the_results": {"notes": ["Sound, from the elastic constants by VASP's vdW-DF2: in a polycrystal 3.68 km/s lengthwise and 2.03 in shear, from a bulk modulus of 27.9 GPa, a shear modulus of 14.3 GPa and a density of 3.46 g/cm³. Its acoustic impedance is 12.7 MRayl.", "The three waves' speeds in km/s are 5.05, 3.11 and 1.12 along a; 3.06, 1.12 and 1.12 along c. Over all directions they range from 1.12 to 5.05.", "Debye temperature: 201 K, from a mean speed of 1.96 km/s, which is over the single crystal's directions and weights the slowest waves most.", "Cahill's model gives 0.49 W/(m K) at 300 K for the conductivity that its lattice would have as a glass, which is roughly the least that it could have.", "Slack's formula gives 1.1 W/(m K) at 300 K, for 8 atoms in the primitive cell and a Grüneisen parameter of 1.66, which is only guessed from Poisson's ratio, 0.28. No scattering of phonons was calculated."]}, "run_times": {"this_calculation": ["The learned potential PET-OMat, finite-difference Hessian to precondition DFT's relaxation, 5 runs (8 atoms): 10 to 13 s each on 4 vCPUs (AMD EPYC), summing to 57 s.", "VASP, vdW-DF2 relaxation in a fixed cell for the elastic constants, 5 runs (8 atoms, 363 k-points): from 90 s (2 steps) to 7.1 min (3 steps) on 16 vCPUs, summing to 18 min.", "VASP, vdW-DF2 single point for the elastic constants (8 atoms, 363 k-points): 55 s on 16 vCPUs (AMD EPYC).", "Together these used 5.0 vCPU-hours."]}}